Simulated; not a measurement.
{"formula": "Sc5Ag3", "space_group": "P6_3/mcm", "property": "orbital make-up of the electronic states", "method": {"name": "r²SCAN, with Löwdin's projections of the states", "program": "our DFT code", "known_error": "In our tests on 61 crystals, our DFT code and VASP agreed within 0.05 eV on a centre and 1 point on a share nine times in ten, but another choice of orbitals often changes a share by 10 to 60% of itself, and typically moves a centre by 0.1 eV, or by 0.3 for an early metal's d and 0.7 for a metal's p."}, "notes": ["Our DFT code projects the states on free atoms' orbitals, made orthogonal by Löwdin's method, and our own script averages over energy, so counts and shares are approximate.", "A shell's centre is the mean energy of the middle 80% of its filled states, over all its element's atoms, and its marks are the means around their 10% and 90% points. Its count includes its share of the bonds, so a formally empty shell has one too.", "Energies are from the Fermi level, and states are counted down to −12 eV, or −17 for Sc 3d. A shell may have gaps between its marks, so its centre is a mean and needn't be a level. Weight in a distant band can pull a mark far out, and the centre too.", "Densities of states are of both spins, and are converged to about 5%, except beside narrow peaks and in dips. Those at the Fermi level are averaged over about 0.1 eV, so beside a steep edge they take in its tail.", "The rest of the states lies in shells that aren't named, such as most elements' outer s, or in no orbital, as between the atoms. Most metals' empty p shells aren't projected on, so their neighbours' counts and shares take in part of that weight.", "The d shell of Sc is wide enough to take in part of the neighbours' states, so its weight in the filled states and at the Fermi level can be too high."], "caution": "The crystal's structure or ground state is in some doubt; see the notes after the results.", "structure": {"cell": {"a": 8.389, "c": 5.605}, "sites": [["Sc", "4d", "1/3", "2/3", 0], ["Sc", "6g", 0.2384, 0, 0.25], ["Ag", "6g", 0.5983, 0, 0.25]], "relaxed_in": "r²SCAN", "starting_structure": "a calculated one from the Alexandria database"}, "values": {"filled_shells": {"Sc 3d": {"electrons_per_atom": 1.8, "centre_eV": -1.26, "lower_mark_eV": -4.6, "upper_mark_eV": -0.1}, "Ag 4d": {"electrons_per_atom": 9.7, "centre_eV": -5.46, "lower_mark_eV": -5.8, "upper_mark_eV": -5.0}}, "states_at_the_fermi_level_per_eV_per_atom": 1.31, "mean_states_per_eV_per_atom_in_ranges_from_the_fermi_level": {"−1.5 to 0 eV": 0.75, "−0.3 to 0 eV": 1.06, "0 to 0.3 eV": 1.31, "0 to 1.5 eV": 1.3}, "shares_at_the_fermi_level_percent": {"Sc 3d": 74, "Ag 4d": 2, "the rest": 24}, "states_at_the_fermi_level_per_eV_per_atom_of_its_element": {"Sc 3d": 1.56, "Ag 4d": 0.057}}, "ground_state": {"method": "r²SCAN", "program": "our DFT code", "energy_above_hull_meV_per_atom": 70, "magnetic_order": "none"}, "notes_on_the_results": {"notes": ["Within 1.5 eV of the Fermi level the density of states, per eV and atom and averaged over about 0.1 eV, is highest (1.92) at +0.75 eV. It stays above half of that from −0.18 to +1.03 eV. Within 1.5 eV of the Fermi level it is lowest (0.45) at −1.30 eV.", "The remaining notes are on the crystal's structure and ground state.", "Another structure of this formula, one from Alexandria in space group P4/mmm, lies 45 meV per atom below the crystal."]}, "run_times": {"this_property": ["Our DFT code, r²SCAN single point with density of states (16 atoms, 175 k-points, 972-point k-mesh for the density of states): 29 s on 16 vCPUs (Intel Xeon)."]}}